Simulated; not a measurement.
{"formula": "AlSb", "space_group": "F-43m", "property": "the elastic constants, and the bulk, shear and Young's moduli, in a hybrid", "method": {"name": "small strains in a hybrid, starting from the crystal as relaxed in HSEsol", "program": "dft", "run_in": "HSEsol", "as_run": ["The DFT code strained the relaxed crystal in HSEsol. Its stresses are corrected for a coarse k-mesh by runs of r²SCAN."], "in_general": "The crystal is strained slightly along each independent direction, in the hybrid that relaxed it and its own magnetic order. Each cell's atoms are relaxed on a coarse k-mesh, and r²SCAN's change of stress on a fine one corrects for that, except in a magnetic or correlated insulator, or where a strain nearly closes r²SCAN's gap. The moduli are Hill's means at 0 K. The DFT code relaxes the crystal and each strained cell's atoms, and gives the stresses. Our own scripts combine them and fit the constants."}, "notes": ["The DFT code strained the relaxed crystal in HSEsol. Its stresses are corrected for a coarse k-mesh by runs of r²SCAN."], "values": {"bulk_modulus_in_GPa": 59, "shear_modulus_in_GPa": 33, "Young's_modulus_in_GPa": 84}, "structure": {"cell": {"a": 6.131}, "sites": [["Al", "4a", 0, 0, 0], ["Sb", "4c", 0.25, 0.25, 0.25]], "relaxed_in": "HSEsol", "starting_structure": "a measured one from the Crystallography Open Database"}, "notes_on_the_results": {"notes": ["Elastic constants in GPa (atoms relaxed under strains of about 1%): C₁₁ = 89.6, C₁₂ = 43.4, C₄₄ = 42.0.", "A polycrystal, by Hill's mean: bulk modulus 58.8 GPa, shear modulus 33.1 GPa, Young's modulus 83.5 GPa, Poisson's ratio 0.26.", "Held at the hybrid's lattice and not its own, and with its atoms relaxed, r²SCAN gives a bulk modulus of 61.5 GPa and a shear modulus of 32.9 GPa."]}, "run_times": {"this_calculation": ["r²SCAN relaxation in a fixed cell for the elastic constants, 3 runs (2 atoms, 7×7×7 k-mesh): from 4 s (1 step) to 16 s (3 steps) on 4 vCPUs (AMD EPYC), summing to 35 s.", "HSEsol relaxation in a fixed cell for the elastic constants, 2 runs (2 atoms, 5×5×5 k-mesh, 3 steps): 15 to 18 s each on 16 vCPUs (AMD EPYC).", "r²SCAN single point for the elastic constants, 4 runs (2 atoms): from 2 s (5×5×5 k-mesh) to 4 s (7×7×7 k-mesh) on 4 vCPUs (AMD EPYC), summing to 11 s.", "Together these used 12 vCPU-minutes."]}}